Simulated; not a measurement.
{"formula": "TiSe", "space_group": "Pnma", "property": "optical response and colour of a metal", "method": {"name": "r²SCAN", "program": "dft", "known_error": "In our tests on 21 metals, its reflectance near 633 nm missed the measured one by 4 percentage points in the median, but by 19 to 28 in copper, TiN and AuAl₂, and in an earlier test by 38 in VN."}, "notes": ["The spectrum is that of independent particles, without local fields or spin–orbit coupling. The free electrons' damping isn't calculated, but taken as 0.1 eV. The transitions between bands are smeared by 0.1 eV, and their lifetimes, which would smooth peaks and dips, are left out.", "A reflectance is a flat surface's at normal incidence, and the colour is that of its mirror reflection in daylight. They and ε are means over polarisations. The film is free-standing and has that mean ε, and the sunlight is AM1.5G. The sphere is far smaller than the wavelength, and a value for a range is a mean over photon energy.", "These are the figures of the magnetic order that is given, and can change much with that order. The plasma energy and colour can be far off if the moments are false.", "The remaining notes are on the crystal's structure and ground state.", "A real form can lie above another if it is made at high pressure or temperature. DFT can also misrank two forms, as r²SCAN puts rutile above anatase, and hcp Co above bcc."], "caution": "Some of these results are doubtful; see the notes after them.", "structure": {"cell": {"a": 6.44, "b": 3.496, "c": 6.241}, "sites": [["Ti", "4c", 0.0058, 0.25, 0.192], ["Se", "4c", 0.2164, 0.25, 0.5834]], "relaxed_in": "r²SCAN", "starting_structure": "a measured one from the Crystallography Open Database"}, "values": {"unscreened_plasma_energy_of_free_electrons_eV": null, "polarisation_of_plasmon_and_onset": "none, as they are those of the mean ε", "lowest_plasmon_eV": null, "interband_onset_eV": null, "reflectance_percent": {"450 nm": 37, "550 nm": 48, "633 nm": 47, "650 nm": 47}, "permittivity_at_633_nm": {"ε1": 2.9, "ε2": 16}, "interband_ε2": {"0.5 eV": 48, "0.75 eV": 38, "1 eV": 30, "1.25 eV": 25, "1.5 eV": 20, "2 eV": 16, "3 eV": 8.1, "5 eV": 9.0}, "colour_CIELAB": {"L*": 74, "a*": -3, "b*": 11, "C*": 11}, "sunlight_absorbed_by_an_opaque_piece_percent": 51, "daylight_through_a_10_nm_film_percent": 32, "width_of_hyperbolic_range_eV": 0.0, "absorption_of_a_small_sphere_in_water_um2_per_um3": {"400 to 700 nm": 19, "700 to 1350 nm": 6.1}, "mean_interband_ε2_from_800_to_2500_nm": 30}, "ground_state": {"method": "r²SCAN", "program": "dft", "energy_above_hull_meV_per_atom": 13, "magnetic_order": "antiferromagnetic"}, "notes_on_the_results": {"notes": ["In this method it is a semimetal, whose few free carriers depend on how the Fermi level is smeared. Their plasma energy comes out about 1.5 eV (1.5 along a, 1.6 along b and 1.2 along c), which is too rough to count as a value, and the plasmon gets none either.", "Up to 8 eV, the mean ε₂ of the transitions between bands has a local peak of 10 at 6.1 eV. It is already over 1 at 0.3 eV, the lowest energy that is looked at, so no onset is given.", "At 633 nm, by axis, ε is 5.6 + 13i along a, 2.7 + 15i along b and 0.38 + 21i along c. Depending on the polarisation, it reflects 42% along a, 46% along b and 54% along c, a contrast of 13 points by the unrounded values.", "Between 0.5 and 5 eV, a small sphere of it in water absorbs with its most prominent peak at 3.16 eV, where its cross-section for each volume is 29 μm² per μm³ and ε is 0.27 + 7.3i for the polarisation that absorbs most. By 5 eV that cross-section has risen further, to 36. The sphere's plasmon needs ε₁ near −3.5 and a small ε₂.", "From 0.77 eV to 1.65 eV, ε₁ is negative for one polarisation and positive for another, and that is the widest of several such stretches. But to count as hyperbolic it has to be larger in size than ε₂ in both, and no such range is 0.05 eV wide. Within that stretch it comes nearest at 1.32 eV, where ε is 3.2 + 17i along a, −4.4 + 22i along b and 11 + 30i along c.", "The remaining notes are on the crystal's structure and ground state.", "The crystal lies 13 meV per atom above another structure of this formula, one built by analogy with a form of TiS, in space group P-6m2.", "DFT often gives a metal weak moments that the real one lacks, so this one's may not be real."]}, "run_times": {"this_property": ["r²SCAN single point with independent-particle optics (8 atoms, 648 k-points, 62 empty bands, spin-polarised): 24 min on 16 vCPUs (AMD EPYC)."]}}